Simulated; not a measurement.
{"title": "Selective deposition: binding and first reactions of Ru(EtCp)₂ [bis(ethylcyclopentadienyl)ruthenium] on 4H-SiC(0001), with one OH on each top Si atom", "notation": "A star marks what is bound to the surface. EtCp is ethylcyclopentadienyl.", "series": [{"series": "Selective deposition: Ru(EtCp)₂ [bis(ethylcyclopentadienyl)ruthenium] on each surface", "what_changes": "the surface"}, {"series": "Selective deposition: each precursor on 4H-SiC(0001), with one OH on each top Si atom", "what_changes": "the precursor"}], "method": {"slab": "The slab was cut from the bulk crystal, with 4 bilayers and an H-capped back. The lowest bilayer and its H are held. The best arrangements from annealing with the learned potential PET-MAD-S were at most 0.01 eV lower in DFT. For this record DFT relaxed all but the 36 held atoms of the slab's 132 (Si₄₈C₄₈H₂₄O₁₂), in a periodic cell of 10.65 by 10.65 Å at 120° (0.98 nm²) that is 32.5 Å high.", "dft": "Plane-wave PAW DFT, with a cutoff of 540 eV (around which the plane waves fade out), the Γ point alone, Gaussian smearing of 0.01 eV and a dipole correction. Each gas is one molecule in a box, at the same cutoff. Structures were converged on r²SCAN+rVV10's own forces, to 0.03 eV/Å unless a doubt says otherwise, by our optimiser, in which a learned potential only chooses the next point. Each energy is then a single point with a search for lower electronic states, magnetic ones included. The values in HSE06-D3(BJ), optB88-vdW, rev-vdW-DF2 and ωB97M-V are such single points on r²SCAN+rVV10's structures, and not those methods' own minima or saddles.", "search_for_poses": "Poses of the whole molecule were proposed by the learned potential PET-MAD-S 1.6.0 and another learned potential, from 240 starts and by brief heating. DFT relaxed 6 of the lowest. The bound state is the lowest that stayed whole, of those and of the reactions' own starts, and a lower one may exist.", "search_for_reactions": "The sorts of reaction were chosen by rule, from the molecule's groups and the face's sites. Each was searched with the potential PET-MAD (PET-MAD-S 1.6, learned from r²SCAN without spin), with D3(BJ) added, from many docked starts at a few sites of each kind and from the lowest poses, by climbing from half-made bonds and by driving them. A second search with a learned potential proposed further paths. DFT followed the likeliest paths of the likeliest sorts, going by their tops and by how firmly their products are held. A product is its own path's, and a lower one may lie at another site. A saddle has a negative curvature in DFT, and was followed down on both sides. No barrier was searched for between the gas, the bound state and a path's own start. A lower path, or another reaction altogether, may exist.", "warnings": "The optimiser's points go through the program's interface for dynamics, which can warn of a trajectory's energy whenever the search jumps to an unrelated structure. A real change of electronic state at a given structure shows against its single point, and is then listed as a doubt.", "states": "All of these are r²SCAN+rVV10's, unless a key names another method. An atom's number is its place in the cell, and a bonded neighbour is any atom within about 1.3 times the sum of the covalent radii, which at a saddle can be a mere contact. Energies count from the surface before the step, with any arriving gas far away. An imaginary wavenumber is from DFT's curvature along a direction that the optimiser's model gave, so its size is a lower limit. A slab's gap and edges are those of the whole thin slab at its k-points, surface states and underside included, so they aren't the material's own. Where a molecule has no bound empty level, its LUMO is a state of its box. The dipole is the whole cell's, and is positive where its positive end is on top. Lists of vibrations hold the other atoms still, and so can give a smaller imaginary one. Positions are those of the molecule and the atoms that hold it, with the vacuum along +z."}, "known_errors": ["This method's transition states missed our check against measurements: r²SCAN+rVV10 put 18 of 19, mostly of small molecules on silicon and metals, lower against the gas than experiments do, and was off by 0.38 eV on average (76% of their mean size, or 3.7 decades in a rate at 250 °C), and rev-vdW-DF2 by 0.30 eV (59%). A second check judged r²SCAN+rVV10's mean errors by pass marks that we fixed beforehand. Its measurements are mostly of small molecules, and its desorptions mostly of weakly bound ones, near 200 K. The 55 free-energy barriers to desorption from metals were 22% off, mostly too high, which passes, but is no better than guessing one value for all (rev-vdW-DF2 was 30% off, mostly too low, and misses). Without Au and Ag r²SCAN+rVV10's error is 32%, which would miss. The 31 on bare oxides and graphite were 18% off, which passes (rev-vdW-DF2 was 29% off, and misses). The 20 prefactors of desorption were 1.5 decades off, mostly too high, which only just passes, but is no better than guessing one value for all. The 16 free-energy barriers to a first reaction on metals were 26% off, mostly too low, which misses (rev-vdW-DF2 was 26% off, mostly too low, and misses). The 14 free-energy barriers to a layer's decomposition on metals were 51% off, mostly too high, which misses, and is no better than guessing one value for all (rev-vdW-DF2 was 50% off, and misses). The worst was four times too high, in a perfect layer that left its fragments no free site, and 3 more layers gave no value. The 10 chances that a precursor reacts at a collision were 4.2 decades off, too high in 8, which misses, and is no better than guessing one value for all (rev-vdW-DF2 was 4.0 decades off, too high in 8, and misses). About half of those references are our estimates from the dose that saturates a face, whereas the calculation is for its best site. The 12 chances that H₂ or CH₄ reacts at a collision with a metal were 1.6 decades off, too high in 12, which passes (rev-vdW-DF2 was 1.0 decades off, too high in 10, and passes). The 43 full layers' densities were 27% off, which misses. On metals the outcome was right for 42 of 43 molecules that react on heating, and 18 of 27 that leave whole, which misses. Another 5 of its slowest cases hadn't ended. No rate was checked for a precursor of Mo, Ru or Hf, on a native oxide, or for any precursor on a layer.", "In r²SCAN+rVV10, 39 bound states moved by 0.02 eV on average (1% of the binding), and by 0.2 eV at most. The tops of 34 fastest reactions moved by 0.11 eV (11% of the barrier): four were lower by 0.1 to 0.5 eV, and three were higher, the worst by 0.8 and 1.2 eV. Once a slower reaction's top fell by 0.5 eV, which made it the fastest. Both searches share their potentials and their rules for sites, so they can miss the same path.", "Outside the rates, energies are electronic ones, extrapolated to no smearing, with no zero-point, thermal or entropy terms and no spin–orbit coupling. They hold for this slab and coverage, and the slab's size wasn't varied for this case.", "The face is one ideal slab, without steps, defects or impurities other than any that its description names, and it carries one such molecule in each cell.", "These are calculated steps on ideal slabs, and no forecast of whether or where a film grows, even where the methods agree. A rule that we built on such steps called 22 of 50 published cases of selective deposition rightly (44%), where always saying “no selectivity” gets 25."], "doubts": ["The full, ordered layer is an idealised ending. It ends on a hexagonally stacked bilayer, which is one of this polytype's two sorts of terrace."], "binding": {"value": {"quantity": "adsorption energy, which is negative where it binds. With its sign turned it's the barrier to desorption, if none lies in the way of adsorption", "eV": {"r²SCAN+rVV10": -0.79, "HSE06-D3(BJ)": -0.84, "optB88-vdW": -1.03, "rev-vdW-DF2": -0.7, "ωB97M-V": -0.89}, "agreement": "The slab's 5 methods with dispersion agree on the sign, and span 0.33 eV, or 42% of r²SCAN+rVV10's value."}, "relaxed_poses_above_the_lowest_in_r²SCAN+rVV10_eV": "0.00, 0.01, 0.01, 0.07, 0.10, 0.15. These are the relaxations' own energies, before any search for a lower magnetic state.", "held_by": "no bond or hydrogen bond, going by distances", "shortest_distances_Å": {"its H to the face's O": 2.32}, "states": {"the surface alone": {"bonded_neighbours_Å": {"H124": "O123 0.97", "O131": "H132 0.97, Si96 1.65"}, "bader_charges_e": {"H124": 0.63, "O131": -1.46}, "gap_eV": {"r²SCAN+rVV10": 2.78, "HSE06-D3(BJ)": 3.37}, "band_edges_from_the_vacuum_eV": {"r²SCAN+rVV10": {"highest_filled": -5.78, "lowest_empty": -3.0}, "HSE06-D3(BJ)": {"highest_filled": -6.28, "lowest_empty": -2.91}}, "dipole_e_Å": -0.86}, "the free molecule": {"bonded_neighbours_Å": {"Ru133": "10 C at 2.18 to 2.19", "H163": "C154 1.08"}, "bader_charges_e": {"Ru133": 0.66, "H163": 0.03}, "homo_lumo_gap_eV": {"r²SCAN+rVV10": 4.27, "HSE06-D3(BJ)": 5.01}}, "the bound molecule": {"bonded_neighbours_Å": {"H124": "O123 0.97", "O131": "H132 0.97, Si96 1.65", "Ru133": "10 C at 2.17 to 2.18", "H163": "C154 1.08"}, "bader_charges_e": {"H124": 0.62, "O131": -1.46, "Ru133": 0.66, "H163": 0.06, "sum over the atoms from the gas": 0.02}, "gap_eV": {"r²SCAN+rVV10": 1.65, "HSE06-D3(BJ)": 2.46}, "dipole_e_Å": -0.86}}, "vibrations": {"method": "r²SCAN+rVV10, harmonic, with imaginary wavenumbers written as negative", "moving_atoms": "C14H18Ru", "zero_point_energy_less_the_reactants_eV": 0.02, "wavenumbers_per_cm": [3247, 3232, 3225, 3224, 3208, 3207, 3203, 3201, 3094, 3091, 3089, 3084, 3047, 3043, 3014, 3010, 3009, 3005, 1507, 1502, 1490, 1488, 1486, 1483, 1476, 1470, 1417, 1415, 1402, 1391, 1390, 1387, 1383, 1371, 1331, 1323, 1283, 1279, 1247, 1241, 1233, 1228, 1080, 1076, 1071, 1065, 1057, 1054, 1052, 1047, 1032, 1023, 977, 973, 917, 905, 897, 886, 876, 857, 853, 847, 828, 825, 807, 805, 785, 780, 688, 675, 612, 607, 604, 597, 490, 475, 462, 410, 382, 371, 344, 337, 269, 261, 247, 236, 195, 158, 127, 113, 101, 71, 66, 60, 51, 36, 20, 14, 8]}, "positions_Å": "Si96 -2.65 1.56 15.26; O123 -2.55 -1.48 16.91; H124 -3.39 -1.24 17.34; O131 -2.54 1.66 16.90; H132 -3.34 2.05 17.30; Ru133 -1.29 0.63 21.04; C134 0.44 1.30 19.90; C135 -0.01 2.37 20.73; C136 -0.41 3.74 20.28; C137 0.81 4.63 20.05; C138 0.11 1.93 22.09; C139 0.63 0.60 22.09; C140 0.83 0.21 20.73; H141 0.47 1.31 18.82; H142 -0.99 3.67 19.35; H143 -1.07 4.19 21.02; H144 1.38 4.76 20.97; H145 0.52 5.62 19.69; H146 1.48 4.18 19.31; H147 -0.15 2.51 22.96; H148 0.83 -0.01 22.96; H149 1.22 -0.74 20.39; C150 -3.24 0.55 22.00; C151 -3.39 1.11 20.69; C152 -4.01 2.42 20.34; C153 -5.52 2.28 20.10; C154 -2.97 0.11 19.76; C155 -2.56 -1.05 20.49; C156 -2.73 -0.78 21.88; H157 -3.48 1.06 22.93; H158 -3.83 3.14 21.14; H159 -3.53 2.83 19.45; H160 -6.03 1.94 21.00; H161 -5.71 1.55 19.31; H162 -5.96 3.23 19.79; H163 -2.95 0.24 18.69; H164 -2.20 -1.98 20.06; H165 -2.51 -1.45 22.69"}, "reactions": [{"sort": "exchange of its EtCp with the face's O–H", "equation": "O–H* + Ru(EtCp)₂ → O–Ru(EtCp)* + EtCpH", "reacting_bonds": {"where_the_path's_search_began": "at an OH bonded to one Si, with that group's own hydrogen", "bonds_to_form": ["H114–C150", "Ru133–O113"], "bonds_to_break": ["O113–H114"], "bonds_free_to_break_or_stay": ["Ru133–C150", "Ru133–C151", "Ru133–C154", "Ru133–C155", "Ru133–C156"]}, "outcome": "One saddle was found on the path.", "doubts": ["Some of these results are doubtful; see the notes after them."], "values": [{"quantity": "barrier, from the bound molecule to the highest saddle", "eV": {"r²SCAN+rVV10": 2.78, "HSE06-D3(BJ)": 3.01, "optB88-vdW": 2.66, "rev-vdW-DF2": 2.76, "ωB97M-V": 2.98}, "agreement": "The slab's 5 methods with dispersion span 0.35 eV, or 13% of r²SCAN+rVV10's value."}, {"quantity": "energy of the highest saddle, from the reactants apart", "eV": {"r²SCAN+rVV10": 1.98, "HSE06-D3(BJ)": 2.17, "optB88-vdW": 1.63, "rev-vdW-DF2": 2.06, "ωB97M-V": 2.09}, "agreement": "The slab's 5 methods with dispersion agree on the sign, and span 0.54 eV, or 27% of r²SCAN+rVV10's value."}, {"quantity": "energy of the path's last minimum, from the reactants apart. It lies near or above the products apart, and no barrier between the two is known", "eV": {"r²SCAN+rVV10": 1.85, "HSE06-D3(BJ)": 1.99, "optB88-vdW": 1.53, "rev-vdW-DF2": 1.95, "ωB97M-V": 1.92}, "agreement": "The slab's 5 methods with dispersion agree on the sign, and span 0.46 eV, or 25% of r²SCAN+rVV10's value."}, {"quantity": "reaction energy with the by-product in the gas, from the reactants apart", "eV": {"r²SCAN+rVV10": 1.5, "HSE06-D3(BJ)": 1.53, "optB88-vdW": 1.28, "rev-vdW-DF2": 1.56, "ωB97M-V": 1.46}, "agreement": "The slab's 5 methods with dispersion agree on the sign, and span 0.28 eV, or 19% of r²SCAN+rVV10's value."}], "notes": ["Where two minima follow each other on the path, the saddle between them wasn't located. They can differ in conformation or in bonding."], "states": [{"state": "the path's start", "is": "a minimum", "energy_eV": -0.77, "lengths_Å": {"H114–C150": 3.19, "Ru133–O113": 4.13, "O113–H114": 0.97, "Ru133–C150": 2.18, "Ru133–C151": 2.19, "Ru133–C154": 2.18, "Ru133–C155": 2.18, "Ru133–C156": 2.18}, "bonded_neighbours_Å": {"O113": "H114 0.97, Si87 1.65", "H114": "O113 0.97", "Ru133": "10 C at 2.17 to 2.19", "C150": "H157 1.08, C156 1.43, C151 1.43, Ru133 2.18", "C151": "C154 1.43, C150 1.43, C152 1.50, Ru133 2.19", "C154": "H163 1.08, C155 1.43, C151 1.43, Ru133 2.18", "C155": "H164 1.08, C156 1.43, C154 1.43, Ru133 2.18", "C156": "H165 1.08, C155 1.43, C150 1.43, Ru133 2.18"}, "bader_charges_e": {"O113": -1.46, "H114": 0.63, "Ru133": 0.66, "C150": -0.13, "C151": -0.09, "C154": -0.12, "C155": -0.11, "C156": -0.11, "sum over the atoms from the gas": 0.02}, "gap_eV": {"r²SCAN+rVV10": 1.7, "HSE06-D3(BJ)": 2.51}, "dipole_e_Å": -0.84}, {"state": "intermediate 1", "is": "a minimum", "energy_eV": 1.58, "lengths_Å": {"H114–C150": 1.08, "Ru133–O113": 2.75, "O113–H114": 2.12, "Ru133–C150": 2.68, "Ru133–C151": 2.31, "Ru133–C154": 2.18, "Ru133–C155": 2.17, "Ru133–C156": 2.26}}, {"state": "the saddle", "is": "a saddle", "energy_eV": 1.98, "lengths_Å": {"H114–C150": 1.09, "Ru133–O113": 2.43, "O113–H114": 2.34, "Ru133–C150": 2.93, "Ru133–C151": 3.02, "Ru133–C154": 2.66, "Ru133–C155": 2.19, "Ru133–C156": 2.25}, "angles_deg": {"O113–H114–C150": 122, "Ru133–C150–H114": 86, "H114–O113–Ru133": 79, "C150–Ru133–O113": 69, "C151–Ru133–O113": 89, "C154–Ru133–O113": 115, "C155–Ru133–O113": 117, "C156–Ru133–O113": 81}, "imaginary_wavenumber_per_cm": 78, "bonded_neighbours_Å": {"O113": "Si87 1.64", "H114": "C150 1.09", "Ru133": "C138 2.12, C134 2.14, C135 2.17, C139 2.18, C155 2.19, C140 2.20, C156 2.25", "C150": "H114 1.09, H157 1.10, C151 1.50, C156 1.50", "C151": "C154 1.36, C152 1.49, C150 1.50", "C154": "H163 1.08, C151 1.36, C155 1.46", "C155": "H164 1.08, C156 1.40, C154 1.46, Ru133 2.19", "C156": "H165 1.08, C155 1.40, C150 1.50, Ru133 2.25"}, "bader_charges_e": {"O113": -1.52, "H114": 0.11, "Ru133": 0.8, "C150": 0.03, "C151": -0.05, "C154": -0.08, "C155": -0.11, "C156": -0.12}, "gap_eV": {"r²SCAN+rVV10": 2.07, "HSE06-D3(BJ)": 3.2}, "dipole_e_Å": -0.02}, {"state": "the path's end", "is": "a minimum", "energy_eV": 1.85, "lengths_Å": {"H114–C150": 1.09, "Ru133–O113": 2.24, "O113–H114": 2.85, "Ru133–C150": 3.07, "Ru133–C151": 3.55, "Ru133–C154": 3.18, "Ru133–C155": 2.3, "Ru133–C156": 2.19}, "bonded_neighbours_Å": {"O113": "Si87 1.63, Ru133 2.24", "H114": "C150 1.09", "Ru133": "C138 2.10, C134 2.14, C139 2.14, C135 2.19, C156 2.19, C140 2.21, C155 2.30, O113 2.24", "C150": "H114 1.09, H157 1.10, C151 1.50, C156 1.51", "C151": "C154 1.35, C152 1.49, C150 1.50", "C154": "H163 1.08, C151 1.35, C155 1.47", "C155": "H164 1.08, C156 1.39, C154 1.47, Ru133 2.30", "C156": "H165 1.08, C155 1.39, C150 1.51, Ru133 2.19"}, "bader_charges_e": {"O113": -1.51, "H114": 0.07, "Ru133": 0.83, "C150": 0.01, "C151": -0.04, "C154": -0.06, "C155": -0.1, "C156": -0.15}, "gap_eV": {"r²SCAN+rVV10": 2.07, "HSE06-D3(BJ)": 3.27}, "dipole_e_Å": -0.18}, {"state": "the surface after the step", "is": "a minimum", "lengths_Å": {"Ru133–O113": 2.11}, "bonded_neighbours_Å": {"O113": "Si87 1.59, Ru133 2.11", "Ru133": "C139 2.08, C138 2.08, C140 2.09, C134 2.10, C135 2.13, O113 2.11, O131 2.30, O123 2.33"}, "bader_charges_e": {"O113": -1.51, "Ru133": 0.92}, "gap_eV": {"r²SCAN+rVV10": 1.62, "HSE06-D3(BJ)": 2.46}, "band_edges_from_the_vacuum_eV": {"r²SCAN+rVV10": {"highest_filled": -4.38, "lowest_empty": -2.76}, "HSE06-D3(BJ)": {"highest_filled": -5.11, "lowest_empty": -2.65}}, "dipole_e_Å": -0.73, "other_bonds_since_the_reactants": "O123–Ru133 and O131–Ru133 formed"}, {"state": "the leaving gas", "is": "a molecule of C₇H₁₀", "lengths_Å": {"H114–C150": 1.1}, "bonded_neighbours_Å": {"H114": "C150 1.10", "C150": "H157 1.10, H114 1.10, C156 1.50, C151 1.50", "C151": "C154 1.35, C152 1.49, C150 1.50", "C154": "H163 1.08, C151 1.35, C155 1.46", "C155": "H164 1.08, C156 1.35, C154 1.46", "C156": "H165 1.08, C155 1.35, C150 1.50"}, "bader_charges_e": {"H114": 0.02, "C150": 0.01, "C151": -0.04, "C154": -0.05, "C155": -0.04, "C156": -0.05}, "homo_lumo_gap_eV": {"r²SCAN+rVV10": 3.97, "HSE06-D3(BJ)": 4.78}}], "vibrations_at_its_top": {"method": "r²SCAN+rVV10, harmonic, with imaginary wavenumbers written as negative", "moving_atoms": "C14H20O2Ru", "zero_point_energy_less_the_reactants_eV": 0.04, "wavenumbers_per_cm": [3650, 3293, 3241, 3226, 3223, 3218, 3201, 3165, 3127, 3122, 3108, 3098, 3086, 3049, 3038, 3026, 3014, 3002, 2996, 2971, 1588, 1510, 1502, 1491, 1488, 1486, 1475, 1475, 1455, 1421, 1411, 1407, 1399, 1391, 1386, 1380, 1335, 1333, 1310, 1282, 1279, 1246, 1246, 1215, 1191, 1137, 1104, 1099, 1090, 1073, 1070, 1058, 1054, 1043, 1032, 1017, 989, 980, 966, 960, 957, 928, 912, 892, 889, 874, 868, 841, 836, 823, 797, 785, 775, 697, 677, 648, 624, 598, 590, 571, 547, 507, 465, 421, 389, 377, 359, 350, 318, 306, 297, 288, 274, 264, 260, 248, 234, 201, 192, 155, 127, 118, 105, 99, 87, 80, 65, 45, 34, 30, -101]}, "positions_Å": {"the saddle": "Si87 -5.27 9.25 15.47; O113 -4.98 9.33 17.08; H114 -5.91 7.43 18.06; Ru133 -5.03 10.01 19.41; C134 -4.95 12.11 19.83; C135 -4.90 11.39 21.07; C136 -5.76 11.63 22.27; C137 -7.05 12.39 21.98; C138 -3.75 10.53 21.01; C139 -3.04 10.80 19.79; C140 -3.77 11.78 19.09; H141 -5.69 12.84 19.53; H142 -5.96 10.69 22.78; H143 -5.15 12.22 22.98; H144 -6.83 13.41 21.65; H145 -7.67 12.46 22.87; H146 -7.63 11.91 21.19; H147 -3.45 9.84 21.78; H148 -2.13 10.33 19.46; H149 -3.53 12.19 18.13; C150 -6.42 7.46 19.02; C151 -5.54 7.14 20.19; C152 -4.68 5.93 20.26; C153 -3.22 6.22 19.87; C154 -5.70 8.09 21.14; C155 -6.60 9.13 20.66; C156 -6.95 8.83 19.34; H157 -7.24 6.73 18.94; H158 -4.70 5.51 21.27; H159 -5.07 5.16 19.59; H160 -2.77 6.91 20.59; H161 -3.16 6.68 18.89; H162 -2.63 5.30 19.85; H163 -5.22 8.10 22.11; H164 -7.10 9.85 21.29; H165 -7.71 9.33 18.76", "the surface after the step": "Si87 -5.31 9.22 15.32; O113 -5.25 9.22 16.91; Ru133 -6.82 9.30 18.32; C134 -7.43 10.27 20.07; C135 -7.96 8.94 20.08; C136 -9.40 8.53 20.22; C137 -10.38 9.69 20.08; C138 -6.82 8.05 19.99; C139 -5.62 8.83 19.95; C140 -5.99 10.22 19.99; H141 -8.02 11.18 20.08; H142 -9.62 7.76 19.48; H143 -9.53 8.06 21.20; H144 -10.26 10.41 20.89; H145 -11.41 9.33 20.11; H146 -10.24 10.21 19.13; H147 -6.88 6.98 19.92; H148 -4.62 8.44 19.85; H149 -5.32 11.07 20.01"}, "notes_on_the_results": {"doubts": ["O113–H114 parted between the path's start and intermediate 1, where no saddle was located, so the saddles given are those of other parts of the step.", "Intermediate 1 lies 2.35 eV above the path's start. No path up to it was converged, so a higher saddle may lie there.", "In the saddle the molecule comes within 2.4 Å of its periodic image, so the values are those of a crowded layer."]}}], "rates": {"about": "Rates are by transition-state theory, from each named method's energies on r²SCAN+rVV10's structures, with a value for each temperature. The spread is the range of the methods' logarithms. rev-vdW-DF2 and optB88-vdW are close kin, so their agreement shows little. Gases are ideal, with their translation, rigid rotation, symmetry number and spin. Calculated vibrations are r²SCAN+rVV10's harmonic ones, of the whole molecule and of the surface's light atoms that it engages. A small imaginary one counts as real, and any under 50 cm⁻¹ is raised to that. Every site is taken to cover 0.2 nm², to match the calculated one, to ignore its neighbours and to trap each molecule that strikes it while it's empty. Desorption follows from that by detailed balance. “At once” marks a constant over kT/h, about 10¹³ s⁻¹, where this theory fails and no spread is given. A reaction's rate is how fast an unreacted site is converted for good, if that were its only reaction. A product can fall back until its by-product leaves, or until a further step uses it up, which is assumed to take a second. Only the time that a site spends unreacted is counted, so a rate can exceed that step's. The rate includes the wait for a molecule, so it can't exceed the collisions, and methods that all reach that limit may still differ on the barrier. Tunnelling, other conformers and a weakly bound molecule's free gliding are left out, so the spread isn't the whole error. These are single steps on an ideal face, and not rates of growth.", "celsius": [150, 250, 350, 450], "gas_pressure_Pa": 10, "log10_collisions_with_a_site_per_second": [4.2, 4.1, 4.1, 4.1], "the_whole_molecule": {"vibrations": "calculated", "entropy_of_adsorption_J_per_mol_K_at_250_C_and_1_bar": -184, "desorption": {"log10_prefactor_per_second_at_250_C": 17.5, "arrhenius_activation_energy_eV_at_250_C": {"r²SCAN+rVV10": 0.68, "rev-vdW-DF2": 0.59, "optB88-vdW": 0.92, "HSE06-D3(BJ)": 0.73, "ωB97M-V": 0.78}, "log10_rate_constant_per_second": {"r²SCAN+rVV10": [9.4, 10.9, 12.0, 12.7], "rev-vdW-DF2": [10.5, 11.8, 12.7, "at once"], "optB88-vdW": [6.6, 8.7, 10.1, 11.1], "HSE06-D3(BJ)": [8.8, 10.5, 11.6, 12.4], "ωB97M-V": [8.2, 10.0, 11.2, 12.0], "spread": [3.9, 3.1, 2.6, null]}}, "log10_share_of_sites_taken_if_it_did_not_react": {"r²SCAN+rVV10": [-5.2, -6.8, -7.9, -8.6], "rev-vdW-DF2": [-6.3, -7.7, -8.6, -9.3], "optB88-vdW": [-2.4, -4.6, -6.0, -7.0], "HSE06-D3(BJ)": [-4.6, -6.4, -7.5, -8.3], "ωB97M-V": [-4.0, -5.9, -7.1, -8.0], "spread": [3.9, 3.1, 2.6, 2.3]}}, "reactions": [{"equation": "O–H* + Ru(EtCp)₂ → O–Ru(EtCp)* + EtCpH", "vibrations": "calculated", "over_its_transition_state_from_the_bound_molecule": {"log10_prefactor_per_second_at_250_C": 11.5, "arrhenius_activation_energy_eV_at_250_C": {"r²SCAN+rVV10": 2.78, "rev-vdW-DF2": 2.77, "optB88-vdW": 2.66, "HSE06-D3(BJ)": 3.02, "ωB97M-V": 2.99}, "log10_rate_constant_per_second": {"r²SCAN+rVV10": [-21.7, -15.3, -11.0, -7.9], "rev-vdW-DF2": [-21.5, -15.2, -10.9, -7.8], "optB88-vdW": [-20.3, -14.2, -10.1, -7.1], "HSE06-D3(BJ)": [-24.5, -17.6, -12.9, -9.6], "ωB97M-V": [-24.1, -17.3, -12.7, -9.3], "spread": [4.2, 3.4, 2.8, 2.5]}}, "log10_reverse_rate_constant_per_second": {"r²SCAN+rVV10": [10.4, 10.7, 10.9, 11.1], "rev-vdW-DF2": [10.6, 10.9, 11.1, 11.2], "optB88-vdW": [10.8, 11.0, 11.2, 11.3], "HSE06-D3(BJ)": [9.8, 10.2, 10.5, 10.7], "ωB97M-V": [9.9, 10.3, 10.6, 10.8], "spread": [1.0, 0.8, 0.7, 0.6]}, "log10_chance_that_a_colliding_molecule_reacts_before_it_leaves": {"r²SCAN+rVV10": [-31.0, -26.3, -23.0, -20.6], "rev-vdW-DF2": [-32.0, -27.0, -23.7, -21.2], "optB88-vdW": [-26.8, -22.9, -20.2, -18.2], "HSE06-D3(BJ)": [-33.3, -28.1, -24.6, -22.0], "ωB97M-V": [-32.3, -27.3, -23.9, -21.4], "spread": [6.5, 5.2, 4.4, 3.8]}, "log10_rate_per_site_per_second": {"r²SCAN+rVV10": [-26.9, -22.1, -18.9, -16.6], "rev-vdW-DF2": [-27.8, -22.9, -19.6, -17.1], "optB88-vdW": [-22.7, -18.7, -16.1, -14.1], "HSE06-D3(BJ)": [-29.1, -24.0, -20.5, -17.9], "ωB97M-V": [-28.1, -23.2, -19.8, -17.3], "spread": [6.4, 5.3, 4.4, 3.8]}}]}, "run_times": ["placing of the adsorbate's starts, by geometry alone: 8 s on 4 vCPUs (AMD EPYC).", "relaxations with a learned potential, and not DFT, 2 runs (165 atoms): 1 to 45 s each on one shared H100.", "anneals by molecular dynamics, and relaxations with a learned potential, and not DFT, 2 runs (148 to 165 atoms): 59 to 62 s each on one shared H100.", "search for poses with the learned potential PET-MAD-S 1.6.0 and D3 (165 atoms): 3,060 s on 16 vCPUs (AMD EPYC).", "r²SCAN+rVV10 relaxation, with the learned potential PET-MAD choosing the steps, 11 runs (132 to 165 atoms): 39 to 288 s each on 16 vCPUs (AMD EPYC, Intel Xeon).", "r²SCAN+rVV10 single point, with a search for lower electronic states, 10 runs (132 to 165 atoms): 54 to 216 s each on 16 vCPUs (AMD EPYC, Intel Xeon).", "r²SCAN+rVV10 relaxation of a molecule in the DFT code, with the learned potential PET-MAD choosing the steps, 2 runs (33 atoms): 48 to 336 s each on 16 vCPUs (AMD EPYC).", "r²SCAN+rVV10 single point of a molecule in the DFT code, with a search for lower electronic states (33 atoms): 36 s on 16 vCPUs (AMD EPYC).", "search for the step's paths with the learned potential PET-MAD and D3(BJ) (165 atoms): 18,768 s on 16 vCPUs (AMD EPYC).", "first guesses at the step's saddles with the learned potential PET-MAD and D3(BJ) (165 atoms): 595 s on 16 vCPUs (Intel Xeon).", "searches for saddles and their ends with a learned potential, and not DFT, 3 runs (165 atoms): 53 to 518 s each on one shared H100.", "turning groups about their bonds, with no energies: 4 s on 4 vCPUs (AMD EPYC).", "checks of the proposed structures with the learned potential PET-MAD and D3(BJ) (165 atoms): 318 s on 8 vCPUs (Intel Xeon).", "r²SCAN+rVV10 search for saddles and their ends in the DFT code, with the learned potential PET-MAD choosing the steps (165 atoms): 1,710 s on 32 vCPUs (AMD EPYC).", "r²SCAN+rVV10 relaxation of a molecule in the DFT code, with the learned potential PET-MAD choosing the steps (17 atoms): 30 s on 8 vCPUs (AMD EPYC).", "r²SCAN+rVV10 single point of a molecule in the DFT code, with a search for lower electronic states (17 atoms): 58 s on 8 vCPUs (AMD EPYC).", "rev-vdW-DF2 single point of a molecule in the DFT code, with a search for lower electronic states (33 atoms): 32 s on 16 vCPUs (AMD EPYC).", "optB88-vdW single point of a molecule in the DFT code, with a search for lower electronic states (33 atoms): 22 s on 16 vCPUs (AMD EPYC).", "HSE06-D3(BJ) single point of a molecule in the DFT code, with a search for lower electronic states (33 atoms): 10 s on one H200.", "ωB97M-V single point of a molecule in the DFT code, with a search for lower electronic states (33 atoms): 20 s on one H200.", "rev-vdW-DF2 single point of a molecule in the DFT code, with a search for lower electronic states (17 atoms): 74 s on 8 vCPUs (AMD EPYC).", "optB88-vdW single point of a molecule in the DFT code, with a search for lower electronic states (17 atoms): 77 s on 8 vCPUs (AMD EPYC).", "HSE06-D3(BJ) single point of a molecule in the DFT code, with a search for lower electronic states (17 atoms): 113 s on 8 vCPUs (AMD EPYC).", "ωB97M-V single point of a molecule in the DFT code, with a search for lower electronic states (17 atoms): 208 s on 8 vCPUs (AMD EPYC).", "rev-vdW-DF2 single point, with a search for lower electronic states, 2 runs (132 to 165 atoms): 31 to 43 s each on 16 vCPUs (AMD EPYC).", "optB88-vdW single point, with a search for lower electronic states, 2 runs (132 to 165 atoms): 33 to 35 s each on 16 vCPUs (AMD EPYC).", "HSE06-D3(BJ) single point, with a search for lower electronic states, 2 runs (132 to 165 atoms): 134 to 190 s each on 16 vCPUs (AMD EPYC).", "ωB97M-V single point, with a search for lower electronic states, 2 runs (132 to 165 atoms): 580 to 778 s each on 16 vCPUs (Intel Xeon).", "rev-vdW-DF2 single points on 4 structures in the DFT code, with a search for lower electronic states (165 atoms): 202 s on 16 vCPUs (AMD EPYC).", "optB88-vdW single points on 4 structures in the DFT code, with a search for lower electronic states (165 atoms): 212 s on 16 vCPUs (AMD EPYC).", "HSE06-D3(BJ) single points on 4 structures in the DFT code, with a search for lower electronic states (165 atoms): 864 s on 16 vCPUs (AMD EPYC).", "ωB97M-V single points on 4 structures in the DFT code, with a search for lower electronic states (165 atoms): 3,528 s on 16 vCPUs (AMD EPYC).", "r²SCAN+rVV10 force constants by finite differences in the DFT code, 15 runs (33 to 165 atoms): 137 to 2,195 s each on 16 vCPUs (AMD EPYC, Intel Xeon).", "r²SCAN+rVV10 force constants by finite differences in the DFT code (17 atoms): 513 s on 8 vCPUs (AMD EPYC)."]}